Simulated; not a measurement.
{"series": "The ions of TiFₙ(NH3), in the gas", "what_changes": "the number of F ligands, n", "about": "These values are gathered from the members' own records, and the series may have further members that aren't given here. A pair of members is compared in the methods that have both. The methods disagree on it if two put it in opposite orders, each by more than any stated margin, and it's otherwise too close to tell if one is within that margin. Signs are counted likewise. A percentage is null where the mean size is within the margin. Agreement between methods doesn't show that they're right.", "quantities": [{"quantity": "the vertical ionisation energy, in eV", "methods_and_checks": ["Single points in PySCF, in a triple-zeta basis with diffuse functions (quadruple zeta for CCSD(T)), on ωB97X-D3(BJ) structures, with a shared spin–orbit shift and, unless the value is vertical, zero-point energy. A member may never have been made. The check that follows covers only the members that are marked as within it. On 24 measured vertical ionisation energies of transition metals' compounds (d⁰ and d¹⁰ halides and oxides, metallocenes and two carbonyls), ωB97M-V is off by a mean of 0.22 eV (2.3%), which passes the limit of 5% that was set beforehand, as do its trends."], "members": [{"member": "Ti(NH3)", "ωB97M-V": 5.27, "PBE0-D3(BJ)": 5.09, "r²SCAN-D4": 4.94, "B2GP-PLYP-D3(BJ)": 5.3, "CCSD(T)": 5.47}, {"member": "TiF(NH3)", "note": "The methods disagree on the spin of TiF(NH3): the doublet is lower in ωB97M-V, by up to 0.09 eV. The relaxed TiF(NH3) is taken as the quartet in every method.", "ωB97M-V": 5.71, "PBE0-D3(BJ)": 5.99, "r²SCAN-D4": 6.11, "B2GP-PLYP-D3(BJ)": 5.8, "CCSD(T)": 5.82}, {"member": "TiF2(NH3)", "ωB97M-V": 6.68, "PBE0-D3(BJ)": 6.76, "r²SCAN-D4": 6.69, "B2GP-PLYP-D3(BJ)": 6.67, "CCSD(T)": 6.68}, {"member": "TiF3(NH3)", "note": "CCSD(T) is unsure, since its triples move it by 0.67 eV for this value.", "ωB97M-V": 7.99, "PBE0-D3(BJ)": 7.84, "r²SCAN-D4": 7.32, "B2GP-PLYP-D3(BJ)": 7.8, "CCSD(T)": 7.86}, {"member": "TiF4(NH3)", "ωB97M-V": 12.74, "PBE0-D3(BJ)": 12.42, "r²SCAN-D4": 11.99, "B2GP-PLYP-D3(BJ)": 12.79, "CCSD(T)": 12.91}], "agreement": {"margin": 0.05, "all methods": {"on_each_member's_sign": {"agree": 5, "disagree": 0}, "on_each_pair's_order": {"agree": 10, "disagree": 0}}, "PBE0-D3(BJ) against ωB97M-V": {"on_each_member's_sign": {"agree": 5, "disagree": 0}, "on_each_pair's_order": {"agree": 10, "disagree": 0}, "mean_difference": -0.058, "mean_absolute_difference_as_percent_of_the_mean_size": 2.6, "mean_absolute_difference_in_changes_between_members_as_percent_of_their_mean_size": 8.5}, "r²SCAN-D4 against ωB97M-V": {"on_each_member's_sign": {"agree": 5, "disagree": 0}, "on_each_pair's_order": {"agree": 10, "disagree": 0}, "mean_difference": -0.268, "mean_absolute_difference_as_percent_of_the_mean_size": 5.6, "mean_absolute_difference_in_changes_between_members_as_percent_of_their_mean_size": 17.3}, "B2GP-PLYP-D3(BJ) against ωB97M-V": {"on_each_member's_sign": {"agree": 5, "disagree": 0}, "on_each_pair's_order": {"agree": 10, "disagree": 0}, "mean_difference": -0.006, "mean_absolute_difference_as_percent_of_the_mean_size": 1.0, "mean_absolute_difference_in_changes_between_members_as_percent_of_their_mean_size": 3.6}, "CCSD(T) against ωB97M-V": {"on_each_member's_sign": {"agree": 5, "disagree": 0}, "on_each_pair's_order": {"agree": 10, "disagree": 0}, "mean_difference": 0.07, "mean_absolute_difference_as_percent_of_the_mean_size": 1.6, "mean_absolute_difference_in_changes_between_members_as_percent_of_their_mean_size": 4.8}}}, {"quantity": "the adiabatic ionisation energy, in eV", "methods_and_checks": ["Single points in PySCF, in a triple-zeta basis with diffuse functions (quadruple zeta for CCSD(T)), on ωB97X-D3(BJ) structures, with a shared spin–orbit shift and, unless the value is vertical, zero-point energy. A member may never have been made. Each ion has the lowest form that any start reached. Other isomers weren't searched for, and may lie lower. The check that follows covers only the members that are marked as within it. On 23 measured adiabatic ionisation energies of transition metals' compounds (small oxides, carbonyls, Cp compounds and three monofluorides), ωB97M-V is off by a mean of 0.22 eV (2.9%), which passes the limit of 5% that was set beforehand, as do its trends."], "members": [{"member": "Ti(NH3)", "ωB97M-V": 5.27, "PBE0-D3(BJ)": 5.09, "r²SCAN-D4": 4.93, "B2GP-PLYP-D3(BJ)": 5.3, "CCSD(T)": 5.46}, {"member": "TiF(NH3)", "note": "The methods disagree on the spin of TiF(NH3): the doublet is lower in ωB97M-V, by up to 0.09 eV. The relaxed TiF(NH3) is taken as the quartet in every method.", "ωB97M-V": 5.61, "PBE0-D3(BJ)": 5.84, "r²SCAN-D4": 5.98, "B2GP-PLYP-D3(BJ)": 5.71, "CCSD(T)": 5.7}, {"member": "TiF2(NH3)", "ωB97M-V": 6.44, "PBE0-D3(BJ)": 6.46, "r²SCAN-D4": 6.39, "B2GP-PLYP-D3(BJ)": 6.43, "CCSD(T)": 6.41}, {"member": "TiF3(NH3)", "ωB97M-V": 7.31, "PBE0-D3(BJ)": 7.14, "r²SCAN-D4": 6.73, "B2GP-PLYP-D3(BJ)": 7.16, "CCSD(T)": 7.19}, {"member": "TiF4(NH3)", "note": "TiF4(NH3)⁺ has 1 stretched or broken Ti–N bond (4.45 Å). Without the long bond, its pieces are TiF4 (Hirshfeld charge +0.17) and NH3 (Hirshfeld charge +0.83). So this value isn't comparable with an intact ion's.", "ωB97M-V": 10.35, "PBE0-D3(BJ)": 10.2, "r²SCAN-D4": 10.17, "B2GP-PLYP-D3(BJ)": 10.28, "CCSD(T)": 10.39}], "agreement": {"margin": 0.05, "all methods": {"on_each_member's_sign": {"agree": 5, "disagree": 0}, "on_each_pair's_order": {"agree": 10, "disagree": 0}}, "PBE0-D3(BJ) against ωB97M-V": {"on_each_member's_sign": {"agree": 5, "disagree": 0}, "on_each_pair's_order": {"agree": 10, "disagree": 0}, "mean_difference": -0.05, "mean_absolute_difference_as_percent_of_the_mean_size": 2.1, "mean_absolute_difference_in_changes_between_members_as_percent_of_their_mean_size": 8.5}, "r²SCAN-D4 against ωB97M-V": {"on_each_member's_sign": {"agree": 5, "disagree": 0}, "on_each_pair's_order": {"agree": 10, "disagree": 0}, "mean_difference": -0.156, "mean_absolute_difference_as_percent_of_the_mean_size": 4.3, "mean_absolute_difference_in_changes_between_members_as_percent_of_their_mean_size": 18.5}, "B2GP-PLYP-D3(BJ) against ωB97M-V": {"on_each_member's_sign": {"agree": 5, "disagree": 0}, "on_each_pair's_order": {"agree": 10, "disagree": 0}, "mean_difference": -0.02, "mean_absolute_difference_as_percent_of_the_mean_size": 1.0, "mean_absolute_difference_in_changes_between_members_as_percent_of_their_mean_size": 5.1}, "CCSD(T) against ωB97M-V": {"on_each_member's_sign": {"agree": 5, "disagree": 0}, "on_each_pair's_order": {"agree": 10, "disagree": 0}, "mean_difference": 0.034, "mean_absolute_difference_as_percent_of_the_mean_size": 1.3, "mean_absolute_difference_in_changes_between_members_as_percent_of_their_mean_size": 6.2}}}, {"quantity": "the adiabatic electron affinity, in eV"}, {"quantity": "the peak of the total cross section for ionisation by electrons, in Å²", "methods_and_checks": ["The binary-encounter-Bethe (BEB) model, on PySCF's Hartree–Fock orbitals with its threshold moved to DFT's ionisation energy, or on G₀W₀'s levels from ωB97X-D3(BJ). Both have core potentials beyond Ne. On 1 measured peak cross section of a transition metal's compound, BEB on Hartree–Fock's levels is off by 0.30 Å² (2.0%), but that is too few to judge."], "members": [{"member": "Ti(NH3)", "BEB on Hartree–Fock's levels": 9.79, "BEB on G₀W₀'s levels": 10.2}, {"member": "TiF(NH3)", "note": "The methods disagree on the spin of TiF(NH3): the doublet is lower in ωB97M-V, by up to 0.09 eV. The relaxed TiF(NH3) is taken as the quartet in every method.", "BEB on Hartree–Fock's levels": 8.17, "BEB on G₀W₀'s levels": 10.1}, {"member": "TiF2(NH3)", "BEB on Hartree–Fock's levels": 8.21, "BEB on G₀W₀'s levels": 9.95}, {"member": "TiF3(NH3)", "BEB on Hartree–Fock's levels": 8.58, "BEB on G₀W₀'s levels": 10.3}, {"member": "TiF4(NH3)", "BEB on Hartree–Fock's levels": 9.02, "BEB on G₀W₀'s levels": 11.0}], "agreement": {"BEB on G₀W₀'s levels against BEB on Hartree–Fock's levels": {"on_each_member's_sign": {"agree": 5, "disagree": 0}, "on_each_pair's_order": {"agree": 7, "disagree": 3}, "mean_difference": 1.56, "mean_absolute_difference_as_percent_of_the_mean_size": 17.8, "mean_absolute_difference_in_changes_between_members_as_percent_of_their_mean_size": 82.7}}}, {"quantity": "the mean static electronic polarisability, in Å³", "methods_and_checks": ["ωB97M-V without its VV10 term, in PySCF, with all electrons in x2c-TZVPPall and diffuse functions. The polarisability is the electronic part alone, from the dipole in small static fields. The check that follows covers only the members that are marked as within it. On 16 measured polarisabilities (of hydrides, halides, three metallocenes and OsO4), ωB97M-V is off by a mean of 0.31 Å³ (3.6%), which passes the limit of 6% that was set beforehand, as do its trends."], "members": [{"member": "Ti(NH3)", "ωB97M-V": 22.1}, {"member": "TiF(NH3)", "note": "The methods disagree on the spin of TiF(NH3): the doublet is lower in ωB97M-V, by up to 0.09 eV. The relaxed TiF(NH3) is taken as the quartet in every method.", "ωB97M-V": 16.2}, {"member": "TiF2(NH3)", "ωB97M-V": 8.0}, {"member": "TiF3(NH3)", "ωB97M-V": 6.18}, {"member": "TiF4(NH3)", "ωB97M-V": 6.89}]}]}